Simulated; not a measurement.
{"formula": "Cs3Pb2CuF9", "space_group": "C2/m", "property": "magnetic ordering temperature, exchange couplings and magnons", "method": {"name": "r²SCAN+U (U = 3 eV on Cu) fit to collinear orders' energies, with a classical Monte Carlo", "program": "The DFT code and UppASD 6.0.2", "known_error": "Our tests had too few crystals with such spins to give its error."}, "notes": ["The couplings are from the energies of collinear orders, with the relaxed crystal held. 11 runs were made, in cells of up to 60 atoms. The k-meshes have 8 to 18 points.", "The Curie–Weiss temperature is much rougher than an ordering temperature, and can have the wrong sign where couplings compete.", "With the same couplings, quantum spins S would have mean-field and Curie–Weiss temperatures (S + 1)/S times as large as these classical ones.", "With a U the couplings and magnons may still be too strong. Classical spins order too low, which can hide that in the temperature.", "The values leave out spin–orbit coupling.", "The remaining notes are on the crystal's structure and ground state.", "In our tests on five chlorides and bromides, the gap in r²SCAN with a U was up to 1.5 eV too narrow. We have tested no fluoride, whose gap may be several eV too narrow.", "r²SCAN+U can choose the wrong magnetic order, or give one to a crystal that really has none.", "Where Cu is beyond divalent, the gap and the moments can be false: r²SCAN with a U gave both to LaCuO₃, whose films are paramagnetic metals (Wang et al., arXiv:2504.07369, 2025).", "With a U, an order of the d orbitals can distort a crystal far more than it really does."], "caution": "Some of these results are doubtful; see the notes after them.", "structure": {"cell": {"a": 11.435, "b": 6.433, "c": 8.019, "beta": 93.18}, "sites": [["Cs", "2a", 0, 0, 0], ["Cs", "4i", 0.3309, 0, 0.6608], ["Pb", "4i", 0.3371, 0, 0.1854], ["Cu", "2c", 0, 0, 0.5], ["F", "2b", 0, 0.5, 0], ["F", "4e", 0.25, 0.25, 0], ["F", "4i", 0.1631, 0, 0.3284], ["F", "8j", 0.0752, 0.2118, 0.6388]], "relaxed_in": "r²SCAN+U (U = 3 eV on Cu)", "starting_structure": "a calculated one from the Alexandria database"}, "values": {"neel_temperature_K": null}, "ground_state": {"method": "r²SCAN+U", "program": "dft", "energy_above_hull_meV_per_atom": 14, "magnetic_order": "antiferromagnetic"}, "notes_on_the_results": {"notes": ["Without a U, this fit gave KCuF₃ five times its measured temperature, so with spins on Cu none of the figures below is given as a value.", "They are fitted to E = −Σ J e·e over pairs of unit vectors, so a positive J favours parallel spins. There are 4 couplings, out to 8.0 Å, which take in those of longer bonds. Of the couplings, 3 are too small to tell from none, and taken as none. The fit misses the energies by 0.09 meV per spin, where those energies span 2.3 meV per spin. So large a misfit could hide weak couplings that matter, so the results are rough. The spins are Cu 1.0 μB, by the orders' net moments.", "The chief couplings in meV, each with the first atom's number of such neighbours and how their spins lie: Cu–Cu −1.05 (2 at 6.43 Å, opposed).", "All of one atom's couplings add up to: Cu +2.10 meV. In such a sum each counts as positive where it favours this order. In the model, parallel spins lie 2.1 meV per spin above this order, with the structure held.", "In the model this order is stable against every small turn, so no spiral, canting or other order lies lower.", "In a classical Monte Carlo (UppASD) it orders at 0.26 K, against 8.1 K in mean field. Its couplings of over a twentieth of the strongest join the spins only into chains. The Monte Carlo's figure then rests on what little holds the order together, and on the shape of the sample that was simulated, so it isn't given as a value. Whether and where the real crystal orders would also depend on quantum fluctuations and on the anisotropy, which is left out. The Curie–Weiss temperature is −8.1 K for these classical spins.", "Magnons, by UppASD's linear spin-wave theory without anisotropy: their band is 4.2 meV wide, and long waves travel at 4.1 km/s in the fastest direction. The long waves' speed in the slowest direction couldn't be settled.", "The remaining notes are on the crystal's structure and ground state.", "The crystal's relaxation began in space group P-3m1 with 15 atoms in the primitive cell, and didn't keep that symmetry."]}, "run_times": {"this_property": ["r²SCAN+U single point, 11 runs (spin-polarised): from 10 s (60 atoms, 9 k-points) to 1.8 min (60 atoms, 8 k-points) on 16 vCPUs, summing to 5.6 min.", "UppASD, classical Heisenberg Monte Carlo temperature scan with the model's ground state and spin waves (2 spins and 2 couplings per cell, supercells of some thousands of spins): 22 s on 16 vCPUs (AMD EPYC).", "Together these used 95 vCPU-minutes."]}}